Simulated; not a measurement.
{"formula": "ThOS", "space_group": "P4/nmm", "property": "orbital make-up of the electronic states", "method": {"name": "r²SCAN, with Löwdin's projections of the states", "program": "our DFT code", "known_error": "In our tests on 61 crystals, our DFT code and VASP agreed within 0.05 eV on a centre and 1 point on a share nine times in ten, but another choice of orbitals often changes a share by 10 to 60% of itself, and typically moves a centre by 0.1 eV, or by 0.3 for an early metal's d and 0.7 for a metal's p."}, "notes": ["Our DFT code projects the states on free atoms' orbitals, made orthogonal by Löwdin's method, and our own script averages over energy, so counts and shares are approximate.", "A shell's centre is the mean energy of the middle 80% of its filled states, over all its element's atoms, and its marks are the means around their 10% and 90% points. Its count includes its share of the bonds, so a formally empty shell has one too.", "What a shell has below the lowest energy that is counted, as in the 2s bands of N, O and F, is left out, so its count can be short.", "Energies are from the valence-band top, and states are counted down to −12 eV. A shell may have gaps between its marks, so its centre is a mean and needn't be a level. Weight in a distant band can pull a mark far out, and the centre too.", "The shares of the highest filled and the lowest empty state are means over any states that are degenerate with them. Those within 0.3 eV can differ, since a flatter band nearby can outweigh that state.", "In reality the 5f states of Th are much changed by spin–orbit coupling and by correlation, which are left out, so their figures are only a rough guide.", "The rest of the states lies in shells that aren't named, such as most elements' outer s, or in no orbital, as between the atoms. Most metals' empty p shells aren't projected on, so their neighbours' counts and shares take in part of that weight.", "The d shell of Th is wide enough to take in part of the neighbours' states, so its weight in the filled states can be too high.", "The f shell of Th is empty in the free atom, so its count is mixed in from other states, and its weight in the filled states depends much on the projection.", "r²SCAN puts the empty f levels of Th too low, so their share of the lowest empty states can be too high.", "These states are calculated without spin–orbit coupling, which would split Th 5f and Th 6d.", "The remaining notes are on the crystal's structure and ground state.", "The gap in r²SCAN is typically 20 to 30% too narrow, by our tests.", "With spin–orbit coupling a gap in r²SCAN is usually too narrow, so it needn't be nearer the real one than the gap without."], "structure": {"origin_choice": 2, "cell": {"a": 3.977, "c": 6.772}, "sites": [["Th", "2c", 0.25, 0.25, 0.1995], ["O", "2a", 0.75, 0.25, 0], ["S", "2c", 0.25, 0.25, 0.6393]], "relaxed_in": "r²SCAN", "starting_structure": "a measured one from the Crystallography Open Database"}, "values": {"filled_shells": {"Th 6d": {"electrons_per_atom": 1.7, "centre_eV": -3.93, "lower_mark_eV": -9.1, "upper_mark_eV": -1.3}, "Th 5f": {"electrons_per_atom": 0.6, "centre_eV": -2.62, "lower_mark_eV": -4.9, "upper_mark_eV": -0.9}, "O 2p": {"electrons_per_atom": 4.7, "centre_eV": -3.79, "lower_mark_eV": -4.8, "upper_mark_eV": -2.0}, "S 3p": {"electrons_per_atom": 4.6, "centre_eV": -1.83, "lower_mark_eV": -3.8, "upper_mark_eV": -0.7}}, "shares_within_0.3_eV_of_the_valence_band_top_percent": {"S 3p": 76, "O 2p": 14, "Th 5f": 4, "Th 6d": 2, "the rest": 4}, "shares_within_0.3_eV_of_the_conduction_band_bottom_percent": {"Th 6d": 55, "Th 5f": 35, "S 3p": 1, "the rest": 9}, "shares_of_the_highest_filled_state_percent": {"S 3p": 78, "O 2p": 14, "Th 6d": 1, "the rest": 7}, "shares_of_the_lowest_empty_state_percent": {"Th 6d": 59, "Th 5f": 31, "the rest": 10}}, "ground_state": {"method": "r²SCAN", "program": "our DFT code", "energy_above_hull_meV_per_atom": 0, "magnetic_order": "none"}, "run_times": {"this_property": ["Our DFT code, r²SCAN single point with density of states (6 atoms, 196 k-points, 1,568-point k-mesh for the density of states): 15 s on 4 vCPUs (AMD EPYC)."]}}